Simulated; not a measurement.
{"formula": "Co(IO3)2", "space_group": "P2_1", "property": "electronic permittivity and Born charges", "method": {"name": "HSE06 perturbation theory, with the ions held, on the structure from r²SCAN, in its magnetic order", "program": "dft", "known_error": "In our tests of HSE06 on 15 magnetic insulators, beside four in which it gave no value or didn't finish, the electronic permittivity was typically 6% from the measured one, and no crystal's mean error was much over 10%, except in two compounds of Eu, whose values were 20 and 51% too high."}, "notes": ["The indices and the reflectance, at normal incidence, hold well below the gap and above the vibrations, and the polarisability is by Clausius and Mossotti's relation. A single permittivity is a mean over directions, and the single index and the reflectance follow from the mean electronic permittivity. The principal indices are listed lowest first, and the birefringence is their spread.", "Tensors have x along a and y in the plane of a and b, and a Born tensor is that of the atom at its site's listed position, with a row for each direction of the field. An element's sites are numbered in the structure's order.", "The structure's stability wasn't tested in HSE06.", "The values leave out spin–orbit coupling.", "The remaining notes are on the crystal's structure and ground state.", "r²SCAN can choose the wrong magnetic order, or give one to a crystal that really has none."], "caution": "The crystal's structure or ground state is in some doubt; see the notes after the results.", "values": {"electronic_permittivity": 3.82, "refractive_index": 1.96, "principal_refractive_indices": [1.834, 2.005, 2.022], "birefringence": 0.188, "reflectance_below_the_gap": 0.104, "electronic_polarisability_Å3_per_formula_unit": 15.3, "electronic_permittivity_tensor": [[4.03, 0, 0.03], [0, 3.36, 0], [0.03, 0, 4.08]], "born_charges_e": [{"site": "Co", "mean": 2.56, "tensor": [[2.83, -0.01, -0.41], [0.04, 1.99, 0.2], [0.45, 0.02, 2.86]]}, {"site": "I1", "mean": 3.94, "tensor": [[4.33, 0.05, -0.05], [0, 3.35, 0.51], [-0.41, 0.36, 4.15]]}, {"site": "I2", "mean": 3.7, "tensor": [[3.77, 0.15, 0.3], [-0.04, 3.21, 0.6], [0.28, 0.4, 4.12]]}, {"site": "O1", "mean": -1.71, "tensor": [[-2.42, 0.8, 0.44], [0.11, -1.36, 0.32], [0.2, 0.21, -1.37]]}, {"site": "O2", "mean": -1.77, "tensor": [[-1.61, -0.76, -0.42], [-0.22, -1.52, -0.68], [-0.58, -1.3, -2.18]]}, {"site": "O3", "mean": -1.59, "tensor": [[-1.31, -0.44, 0.56], [-0.23, -1.14, -0.4], [0.33, 0.29, -2.34]]}, {"site": "O4", "mean": -1.79, "tensor": [[-1.57, 0.62, 0.28], [0.49, -1.71, -0.69], [0.34, -1.33, -2.09]]}, {"site": "O5", "mean": -1.67, "tensor": [[-2.21, -1.25, -0.15], [-0.66, -1.5, -0.23], [-0.07, -0.06, -1.3]]}, {"site": "O6", "mean": -1.66, "tensor": [[-1.81, 0.16, -0.56], [-0.25, -1.33, 0.2], [-0.54, 0.59, -1.85]]}]}, "structure": {"cell": {"a": 5.505, "b": 5.097, "c": 9.442, "beta": 90.24}, "sites": [["Co", "2a", 0.2333, 0, 0.246], ["I", "2a", 0.2613, 0.4339, 0.5677], ["I", "2a", 0.2678, 0.9118, 0.9009], ["O", "2a", 0.0164, 0.7681, 0.376], ["O", "2a", 0.088, 0.7144, 0.7772], ["O", "2a", 0.1489, 0.7866, 0.0678], ["O", "2a", 0.3384, 0.2192, 0.4198], ["O", "2a", 0.4491, 0.2245, 0.1047], ["O", "2a", 0.4663, 0.2817, 0.6964]], "relaxed_in": "r²SCAN", "starting_structure": "a calculated one from the Materials Project"}, "ground_state": {"method": "r²SCAN", "program": "dft", "energy_above_hull_meV_per_atom": 17, "magnetic_order": "ferromagnetic"}, "notes_on_the_results": {"notes": ["The remaining notes are on the crystal's structure and ground state.", "Without a U, the gap in r²SCAN of a compound with moments on an open d shell can be several times too narrow."]}, "run_times": {"this_property": ["HSE06 single point (18 atoms, 18 k-points, spin-polarised): 67 s on 16 vCPUs (AMD EPYC).", "HSE06 DFPT permittivity and Born charges with their ground state (18 atoms, 18 k-points, further k-points of its own for the field's response, spin-polarised): 3.5 min on 32 vCPUs (AMD EPYC).", "Together these used 2.2 vCPU-hours."]}}